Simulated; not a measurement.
{"formula": "RbNaOsO4", "space_group": "I-4", "property": "effective masses", "method": {"name": "r²SCAN without spin–orbit coupling or phonons, as the bare bands' conductivity masses, averaged over each edge's carriers at 300 K", "program": "The DFT code and BoltzTraP2 26.3.1"}, "notes": ["A carrier's mass is the harmonic mean over directions.", "The distance to the next band is the least at one k-point, among the states within 0.1 eV of the edge.", "A density-of-states mass gives the effective density of states at 300 K, and can lie under the conductivity mass where a band isn't parabolic.", "Spin–orbit coupling on its heavy atoms can change the masses markedly.", "Values are capped at 50 mₑ. A heavier mass is only rough, and the interpolation's noise can make it far too light.", "Coordinates of k are in the reciprocal axes of the conventional cell.", "The remaining notes are on the crystal's structure and ground state.", "The gap in r²SCAN is typically 20 to 30% too narrow, by our tests."], "caution": "Some of these results are doubtful; see the notes after them.", "values": {"electron_mass_mₑ": 4.0, "electron_masses_by_direction_mₑ": {"in the ab plane": 3.5, "along c": 5.8}, "electron_density_of_states_mass_mₑ": 3.6, "effective_density_of_conduction_states_at_300_K_per_cm3": 1.7e+20, "conduction_bottom_at": "zone-boundary point k = (0, 0, 1)", "distance_to_the_next_conduction_band_eV": 0.5, "hole_mass_mₑ": 25, "hole_masses_by_direction_mₑ": {"in the ab plane": 20, "along c": "over 50"}, "hole_density_of_states_mass_mₑ": 28, "effective_density_of_valence_states_at_300_K_per_cm3": 3.7e+21, "valence_top_at": "zone-boundary point k = (0.5, 0.5, 0)", "distance_to_the_next_valence_band_eV": 1.98}, "structure": {"cell": {"a": 6.183, "c": 7.692}, "sites": [["Rb", "2a", 0, 0, 0], ["Na", "2b", 0, 0, 0.5], ["Os", "2c", 0, 0.5, 0.25], ["O", "8g", 0.1391, 0.2661, 0.3232]], "relaxed_in": "r²SCAN", "starting_structure": "a calculated one from the Alexandria database"}, "ground_state": {"method": "r²SCAN", "program": "dft", "energy_above_hull_meV_per_atom": 95, "magnetic_order": "none"}, "notes_on_the_results": {"notes": ["Holes, whose edge lies at the zone-boundary point k = (0.5, 0.5, 0): 19.5 mₑ in the ab plane and 66 along c, with a harmonic mean of 25.4. Their density-of-states mass, with all bands and valleys, is 27.8 mₑ. At the edge's own wavevector, the next band lies 2.00 eV lower. Among the states within 0.1 eV of the edge, that vertical distance falls to about 1.98 eV.", "The gap of these bands, 1.48 eV, is well under HSE06's with spin–orbit coupling, 2.57, but HSE06 can overstate the gaps of such compounds, so either may be the nearer."], "on_the_method": {"known_error": "We have no test on bands as narrow as its electrons' and holes', whose masses depend strongly on the functional, and whose real carriers often hop as small polarons."}}, "run_times": {"this_property": ["r²SCAN single point with band energies, 2 runs (7 atoms, 4×4×4 k-mesh): 14 s (bands at 52 k-points) and 18 s (bands at 186 k-points) on 4 vCPUs (Intel Xeon).", "r²SCAN single point with band energies, 2 runs (7 atoms, 4×4×4 k-mesh, bands at 320 k-points): 6 to 9 s each on 16 vCPUs.", "BoltzTraP2, band interpolation and Boltzmann transport (7 atoms, 3 bands, 198 irreducible k-points): 5 s on 4 vCPUs (AMD EPYC).", "Together these used 6.5 vCPU-minutes."]}}